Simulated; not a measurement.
{"series": "Knocking Cl off Si(100)-(2×1), with one Cl on each dimer atom, from atom 72", "what_changes": "the kick's angle from the normal, at one azimuth", "about": "These values are gathered from the members' own records, and the series may have further members that aren't given here. A pair of members is compared in the methods that have both. The methods disagree on it if two put it in opposite orders, each by more than any stated margin, and it's otherwise too close to tell if one is within that margin. Signs are counted likewise. A percentage is null where the mean size is within the margin. Agreement between methods doesn't show that they're right.", "quantities": [{"quantity": "the least kick that takes it off, in eV", "methods_and_checks": ["Molecular dynamics in r²SCAN in VASP, on few k-points, with each threshold found to within 3%. Where surfaces are compared, each has one site, chosen for its few bonds to the host, and beside a foreign atom if any is. It needn't be the easiest site. A group's atoms all get the same velocity, and the threshold for a recoil of just one of them could be quite different. A sample was searched again in other functionals. Three thresholds in r²SCAN were checked against electron-beam damage. A threshold's largest part is the energy to free an atom, which was checked by 24 elements' cohesive energies, without zero-point or spin–orbit terms. In r²SCAN those are a mean of 0.36 eV (6%) off, and the differences between elements 0.51 eV (25%), of which 94% have the right sign. The three thresholds meet the marks that were set beforehand, but those differences miss theirs, of 20%, so a comparison between elemental solids is rough."], "members": [{"member": "0°", "r²SCAN": 5.02}, {"member": "25°", "r²SCAN": 4.96}, {"member": "50°", "r²SCAN": 5.7}]}, {"quantity": "the frozen removal energy, in eV", "methods_and_checks": ["In VASP, on few k-points. The energy to take the kicked atoms far away with every atom frozen, theirs and the slab's, as single points on the r²SCAN structure. The slab and the free atoms are each neutral, and each the lowest that a few starting spins led to. The other methods start from r²SCAN's electronic states, and only rVV10 has long-range dispersion. Nothing relaxes, so it's more than a desorption energy. It can't be measured."], "members": [{"member": "0°", "r²SCAN": 4.06, "r²SCAN+rVV10": 4.19, "PBEsol": 4.33, "RPBE": 3.78, "HSE06": 4.06}, {"member": "25°", "r²SCAN": 4.06, "r²SCAN+rVV10": 4.19, "PBEsol": 4.33, "RPBE": 3.78, "HSE06": 4.06}, {"member": "50°", "r²SCAN": 4.06, "r²SCAN+rVV10": 4.19, "PBEsol": 4.33, "RPBE": 3.78, "HSE06": 4.06}], "agreement": {"margin": 0.1, "all methods": {"on_each_member's_sign": {"agree": 3, "disagree": 0}, "on_each_pair's_order": {"agree": 0, "disagree": 0, "too_close_to_tell": 3}}, "r²SCAN+rVV10 against r²SCAN": {"on_each_member's_sign": {"agree": 3, "disagree": 0}, "on_each_pair's_order": {"agree": 0, "disagree": 0, "too_close_to_tell": 3}, "mean_difference": 0.13, "mean_absolute_difference_as_percent_of_the_mean_size": 3.2, "mean_absolute_difference_in_changes_between_members_as_percent_of_their_mean_size": null}, "PBEsol against r²SCAN": {"on_each_member's_sign": {"agree": 3, "disagree": 0}, "on_each_pair's_order": {"agree": 0, "disagree": 0, "too_close_to_tell": 3}, "mean_difference": 0.27, "mean_absolute_difference_as_percent_of_the_mean_size": 6.7, "mean_absolute_difference_in_changes_between_members_as_percent_of_their_mean_size": null}, "RPBE against r²SCAN": {"on_each_member's_sign": {"agree": 3, "disagree": 0}, "on_each_pair's_order": {"agree": 0, "disagree": 0, "too_close_to_tell": 3}, "mean_difference": -0.28, "mean_absolute_difference_as_percent_of_the_mean_size": 6.9, "mean_absolute_difference_in_changes_between_members_as_percent_of_their_mean_size": null}, "HSE06 against r²SCAN": {"on_each_member's_sign": {"agree": 3, "disagree": 0}, "on_each_pair's_order": {"agree": 0, "disagree": 0, "too_close_to_tell": 3}, "mean_difference": 0.0, "mean_absolute_difference_as_percent_of_the_mean_size": 0.0, "mean_absolute_difference_in_changes_between_members_as_percent_of_their_mean_size": null}}}]}